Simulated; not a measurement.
{"formula": "VMo2CoP4", "space_group": "P-3m1", "property": "Bader charges", "method": {"name": "r²SCAN, with Bader's analysis of the density", "program": "our DFT code", "known_error": "In our tests on over 100 crystals, our DFT code's and VASP's mean charges of an element differed by 0.01 e in the median, and by about 0.3 e at most, in perchlorates, where our DFT code's match a calculation with all the electrons."}, "notes": ["Sites are numbered by element in the order of the structure's list, and are given only where an element's atoms differ by 0.05 e or more.", "A Bader charge is not an oxidation state: in a salt it's usually smaller, and in an alloy it also counts how the atoms share the space.", "Our own script averages the atoms' charges, and gives any maximum of the density on a bond between two like atoms of a non-metal or metalloid to those atoms.", "Electrons between the atoms, as in an electride, count as an atom's unless the density has a maximum there.", "The remaining notes are on the crystal's structure and ground state.", "r²SCAN puts the magnetic metals Cr, Fe and Co too low in energy beside many of their compounds, so one that has been made can seem unstable, most of all where that element is among its competing phases.", "r²SCAN can give a metal moments that are too large, or that the real one lacks, and can choose the wrong order."], "values": {"mean_charges_e": {"V": 1.19, "Mo": 0.85, "Co": 0.2, "P": -0.77}, "charges_of_unlike_sites_e": {"P1": -1.02, "P2": -0.53}, "mean_basin_volumes_Å3": {"V": 9.6, "Mo": 13.6, "Co": 9.4, "P": 15.6}}, "structure": {"cell": {"a": 3.259, "c": 11.813}, "sites": [["V", "1a", 0, 0, 0], ["Mo", "2c", 0, 0, 0.2641], ["Co", "1b", 0, 0, 0.5], ["P", "2d", "1/3", "2/3", 0.1287], ["P", "2d", "1/3", "2/3", 0.3965]], "relaxed_in": "r²SCAN", "starting_structure": "a calculated one from the Open Quantum Materials Database"}, "ground_state": {"method": "r²SCAN", "program": "our DFT code", "energy_above_hull_meV_per_atom": 14, "magnetic_order": "antiferromagnetic"}, "run_times": {"this_property": ["Our DFT code, r²SCAN single point with Bader charges (16 atoms, 486 k-points, spin-polarised): 1.7 min on 16 vCPUs (AMD EPYC)."]}}